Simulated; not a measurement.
{"formula": "MgZnSeS", "space_group": "R3m", "property": "point defect", "of": {"defect": "Li on Zn's site"}, "method": {"name": "HSE06 supercell at one k-point, with the atoms held where r²SCAN left them after a search in PBEsol, and corrected for its size", "program": "VASP 6.6.1, with our DFT code for the band gap and the permittivities, and pydefect 0.10.1 for the correction", "known_error": "Only two deep acceptors' levels were checked, which were 0.06 and 0.13 eV deeper than measured; it binds localised holes less deeply than our study in r²SCAN, by up to 2 eV in the widest gaps."}, "notes": ["Charges from +1 to −1 were calculated, in a supercell of 48 atoms whose images lie 10.6 Å apart. There, at one mean-value k-point, away from Γ, VASP relaxed ten defect structures with PBEsol, and then, with r²SCAN, the best at each charge that the defect held. A relaxation stops, often at its first step in the second functional, once it is predicted to gain under 4 meV more in the first or 8 meV in the second, and that gain is counted. One that runs out of steps may have up to 50 meV left. The size correction (after Kumagai and Oba) uses a static permittivity of 7.6 to 7.9 by axis.", "Only the nearest neighbours are listed, so longer bonds may be left out.", "The remaining notes are on the crystal's structure and ground state.", "The gap in r²SCAN is typically 20 to 30% too narrow, by our tests."], "caution": "Some of these results are doubtful; see the notes after them.", "structure": {"cell": {"a": 4.011, "c": 19.619}, "sites": [["Mg", "3a", 0, 0, 0], ["Zn", "3a", 0, 0, 0.4923], ["Se", "3a", 0, 0, 0.8683], ["S", "3a", 0, 0, 0.3731]], "relaxed_in": "r²SCAN", "starting_structure": "a calculated one from the Alexandria database"}, "values": {"host_band_gap_eV": 3.02, "stable_charges": [0, -1], "further_charges_may_be_stable": true, "transition_levels": [{"charges": "0/-1", "above_valence_band_eV": null, "below_conduction_band_eV": null}]}, "ground_state": {"method": "r²SCAN", "program": "our DFT code", "energy_above_hull_meV_per_atom": 26, "magnetic_order": "none"}, "notes_on_the_results": {"notes": ["VASP then ran HSE06 on two of the defect's structures and on the perfect cell, with the atoms held. Those are the states that were stable in r²SCAN or might become so, and the hybrid hasn't tested any other charge. The valence-band top is the perfect cell's highest level, moved by r²SCAN's step from its k-point to the true top, and the gap of 3.0 eV is HSE06's by our DFT code.", "As the Fermi level rises through the gap, the defect's charge goes from 0 to −1. (0/−1) isn't settled: at a charge of 0, the study in r²SCAN, with self-interaction taken out, traps its hole, and the hybrid binds it less than that study does, and by under 0.6 eV if at all, on a structure from that study. It isn't known whether the defect can turn positive.", "Counting from the valence-band top, the study from r²SCAN's energies, in the same gap, has (0/−1) at 0.60 eV. That study's energy at a charge of 0 isn't plain r²SCAN's, whose self-interaction tends to spread a carrier. The trapped hole's energy is taken from its orbital, as calculated in the same structure without that carrier.", "At a charge of −1, it has 1 S at 2.37 Å and 3 Se at 2.50 Å, where Zn had 1 S at 2.34 Å and 3 Se at 2.46 Å.", "With self-interaction taken out, the study in r²SCAN traps a hole 0.60 eV from the valence-band top, at a charge of 0. Methods can differ by half an eV or more on such a carrier, even on one structure.", "These further numbers aren't settled. A state at a charge of 0 isn't counted, since a carrier is bound less than in r²SCAN with its self-interaction taken out. If it is counted, then by HSE06's own states, at 0 and −1, (0/−1) lies 0.26 eV above the valence-band top. The energy of so spread a hole depends on the cell. At its one k-point, the perfect crystal's highest filled level lies 0.20 eV below the valence-band top, and the hole gains up to 0.12 eV by exchange with itself.", "No starting structure put a second hole into the first one's distortion, so a state with two may lie lower than any here, which would deepen its level or add one.", "HSE06 often makes so wide a gap too narrow, by a few tenths of an eV or, in the widest, by over 2 eV, so levels may lie further from one edge or both than is given, and one just inside the true gap may be missed."]}, "run_times": {"this_property": ["Our DFT code, r²SCAN single point (4 atoms, 108 k-points): 4 s on 4 vCPUs (AMD EPYC).", "Our DFT code, HSE06 single point (4 atoms, 108 k-points): 11 s on 16 vCPUs (AMD EPYC).", "Our DFT code, r²SCAN single point with band energies (4 atoms, 196 k-points, bands at 4 k-points): 5 s on 4 vCPUs (AMD EPYC).", "Our DFT code, r²SCAN DFPT Γ-point phonons, permittivity and Born charges with their ground state (4 atoms, 196 k-points, further k-points of its own for the field's response): 27 s on 4 vCPUs (AMD EPYC).", "pydefect, finite-size charge corrections, 18 runs: 1 to 4 s each on 4 vCPUs (AMD EPYC), summing to 47 s.", "Its runs, timed or not, include those on the perfect crystal, and the semilocal search for the defect's structures."]}}